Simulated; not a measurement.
{"formula": "Ga2S3", "space_group": "Cc", "property": "quasiparticle band gap", "method": {"name": "G₀W₀ from r²SCAN, without phonons or spin–orbit coupling, but for the values that name the coupling", "program": "dft", "known_error": "In our tests on 44 semiconductors without heavy atoms, none an oxide, G₀W₀ from r²SCAN missed the measured band gap by 0.15 eV on average, and was more often too wide."}, "notes": ["For the gap with spin–orbit coupling, each band edge is moved as the coupling moves it in r²SCAN.", "Excitons absorb light below this gap: by some tens of meV in a covalent semiconductor, by up to several tenths of an eV in an oxide, and by 1 to 4 eV where molecular ions or separate groups, such as NO₂⁻ or VO₄³⁻, hold them.", "The DFT code gives the quasiparticle levels, and our own scripts extrapolate them in plane waves and k-points and interpolate them onto a denser mesh of k-points."], "caution": "Some of these results are doubtful; see the notes after them.", "values": {"band_gap_eV": 3.37, "gap_type": "direct, or nearly so", "valence_top_at": "Γ", "conduction_bottom_at": "Γ", "least_direct_gap_eV": 3.37, "numerical_error_eV": 0.05, "quasiparticle_weight_at_valence_top": 0.77, "quasiparticle_weight_at_conduction_bottom": 0.8, "gap_between_the_same_states_in_r²SCAN_eV": 2.33, "gap_between_the_same_states_with_bare_exchange_eV": 9.3, "band_gap_with_spin_orbit_eV": 3.37, "least_direct_gap_with_spin_orbit_eV": 3.37}, "measured": ["Measured: band gap 3.2 eV.", "Measured: band gap 2.8 eV.", "Measured: band gap 3.05 eV (monoclinic, single crystal, 300 K, thermoreflectance).", "Measured: optical gap 3.44 eV (α, monoclinic)."], "structure": {"cell": {"a": 11.254, "b": 6.458, "c": 7.059, "beta": 121.07}, "sites": [["Ga", "4a", 0, 0.0664, 0], ["Ga", "4a", 0.1591, 0.4023, 0.4903], ["S", "4a", 0.0303, 0.4128, 0.1076], ["S", "4a", 0.2021, 0.0893, 0.6343], ["S", "4a", 0.3631, 0.413, 0.117]], "relaxed_in": "r²SCAN", "starting_structure": "a measured one from the Crystallography Open Database"}, "ground_state": {"method": "r²SCAN", "program": "dft", "energy_above_hull_meV_per_atom": 0, "band_gap_eV": 2.33, "magnetic_order": "none"}, "notes_on_the_results": {"notes": ["Other k-points, in another valley or along a flat band, lie so near an edge in energy that whether the gap is direct is too close to tell.", "On 36 k-points, with the screening and the empty bands cut off at 100 eV, G₀W₀'s gap is an unconverged 3.37 eV. Extrapolating the mesh, from 16 and 36 points, changes that by 0.00 eV. Extrapolating the basis, by runs with harder PAW files and cutoffs of up to 260 eV on a coarser mesh, and by a remainder that is fitted to higher cutoffs in small cells, changes it by 0.00 eV. The numerical error is about ±0.05 eV, mostly from the basis.", "Spin–orbit coupling changes r²SCAN's gap by under 0.02 eV."]}, "run_times": {"this_property": ["G₀W₀@r²SCAN quasiparticle energies with their ground state, 4 runs (10 atoms): from 28 s (4 k-points, 543 bands, 100 eV screening cutoff) to 3.2 min (4 k-points, 1,117 bands, 165 eV screening cutoff) on 4 vCPUs (AMD EPYC), summing to 7.9 min.", "G₀W₀@r²SCAN quasiparticle energies with their ground state, 2 runs (10 atoms): 4.8 min (36 k-points, 543 bands, 100 eV screening cutoff) and 6.4 min (4 k-points, 2,152 bands, 260 eV screening cutoff) on 16 vCPUs (AMD EPYC).", "r²SCAN single point with band energies, 2 runs (10 atoms, 48 k-points): 12 s (bands at 1 k-point) and 17 s (bands at 13 k-points) on 4 vCPUs (Intel Xeon).", "r²SCAN+SOC single point with band energies (10 atoms, 48 k-points, with a search for the band edges): 2.2 min on 16 vCPUs (Intel Xeon).", "Together these used 4.1 vCPU-hours."]}}